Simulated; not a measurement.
{"formula": "K5AmO5", "space_group": "C2/m", "property": "effective masses", "method": {"name": "r²SCAN without spin–orbit coupling or phonons, as the bare bands' conductivity masses, averaged over each edge's carriers at 300 K", "program": "The DFT code and BoltzTraP2 26.3.1"}, "notes": ["A carrier's mass is the harmonic mean over directions.", "The distance to the next band is the least at one k-point, among the states within 0.1 eV of the edge.", "The masses are averaged over magnetic domains.", "The moments are held in their order, which a real crystal may have lost at 300 K. Another order, even of nearly the same energy, can halve or double a heavy mass.", "Values are capped at 50 mₑ. A heavier mass is only rough, and the interpolation's noise can make it far too light.", "In reality an actinide's 5f bands are much changed by spin–orbit coupling and by correlation, which are left out, so the figures for any edge that is made of them are only a rough guide.", "The remaining notes are on the crystal's structure and ground state.", "Nearly all the compounds of Am from which the hull is built are copies of like elements' compounds, so a missing competing phase is likelier than usual.", "A partly filled 5f shell has several states in r²SCAN, and a calculation can end in one that is up to 0.1 eV per atom above the lowest, with another gap and another ranking of the magnetic orders. In our tests against measurement, r²SCAN bound trivalent americium too weakly, by about 0.8 eV for each Am atom, and tetravalent by 0.4. So it can make americium divalent where it really isn't.", "r²SCAN puts the filled 5f levels of americium too high and the empty ones too low, so the real gap may be much wider than r²SCAN's, as it was by 1.5 to 2 eV in our tests of three dioxides.", "r²SCAN can choose the wrong magnetic order, or give one to a crystal that really has none."], "caution": "Some of these results are doubtful; see the notes after them.", "values": {"electron_mass_mₑ": 4.5, "electron_masses_by_direction_mₑ": {"along b": 1.5, "at 3° from a": "over 50", "at 3° from the normal to the ab plane": "over 50"}, "electron_density_of_states_mass_mₑ": 11, "effective_density_of_conduction_states_at_300_K_per_cm3": 9.8e+20, "distance_to_the_next_conduction_band_of_its_spin_eV": 0.55, "hole_mass_mₑ": "over 50", "hole_masses_by_direction_mₑ": {"along a": "over 50", "along b": "over 50", "normal to the ab plane": "over 50"}, "hole_density_of_states_mass_mₑ": 24, "effective_density_of_valence_states_at_300_K_per_cm3": 2.9e+21, "distance_to_the_next_valence_band_of_its_spin_eV": 0.24}, "structure": {"cell": {"a": 12.193, "b": 4.999, "c": 7.247, "beta": 109.66}, "sites": [["K", "2a", 0, 0, 0], ["K", "4i", 0.3049, 0, 0.1903], ["K", "4i", 0.3272, 0, 0.6569], ["Am", "2c", 0, 0, 0.5], ["O", "2d", 0, 0.5, 0.5], ["O", "4i", 0.1261, 0, 0.3654], ["O", "4i", 0.1326, 0, 0.7793]], "relaxed_in": "r²SCAN", "starting_structure": "a guess, made by putting other elements into a known structure and scaling its cell"}, "ground_state": {"method": "r²SCAN", "program": "dft", "energy_above_hull_meV_per_atom": 13, "magnetic_order": "antiferromagnetic"}, "notes_on_the_results": {"notes": ["Electrons: 1.52 mₑ along b, 420 at 3° from a and 3700 at 3° from the normal to the ab plane, with a harmonic mean of 4.55. Their density-of-states mass, with all bands and valleys, is 11.5 mₑ. At the edge's own wavevector, the next band of its spin lies 0.68 eV higher. Among the states within 0.1 eV of the edge, that vertical distance falls to about 0.55 eV.", "Holes: 130 mₑ along a, 170 along b and 5600 normal to the ab plane, with a harmonic mean of 220. Their density-of-states mass, with all bands and valleys, is 23.7 mₑ. At the edge's own wavevector, the next band of its spin lies 0.33 eV lower. Among the states within 0.1 eV of the edge, that vertical distance falls to about 0.24 eV.", "The gap of these bands, 0.81 eV, is well under HSE06's, 2.63, so their edges may be other states than the real ones, or have other shapes.", "The magnetic cell is twice as large as the crystal's primitive cell. That folds the bands, so the next band can be the same one, brought from another wavevector.", "The remaining notes are on the crystal's structure and ground state.", "The ground state's moments on americium are the spins alone, without the orbital moments that spin–orbit coupling brings. The real moments on americium, and their order, may be quite different, or they may vanish."], "on_the_method": {"known_error": "We have no test on magnets or on bands as narrow as its electrons' and holes', whose masses depend strongly on the functional, and whose real carriers often hop as small polarons."}}, "run_times": {"this_property": ["r²SCAN single point with band energies, 5 runs (22 atoms, 120 k-points, spin-polarised): from 84 s (bands at 71 k-points) to 4.2 min (bands at 320 k-points) on 16 vCPUs (Intel Xeon), summing to 15 min.", "BoltzTraP2, band interpolation and Boltzmann transport (22 atoms, 10 bands, 418 irreducible k-points): 10 s on 4 vCPUs (Intel Xeon).", "Together these used 4.1 vCPU-hours."]}}